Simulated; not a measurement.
{"formula": "Rb2Pd3Se4", "space_group": "Fddd", "property": "point defect", "of": {"defect": "Ba on Rb's site"}, "method": {"name": "HSE06 supercell at one k-point, with the atoms held where r²SCAN+rVV10 left them after a search in PBEsol, and corrected for its size", "program": "VASP 6.6.1, with our DFT code for the band gap and the permittivities, and pydefect 0.10.1 for the correction"}, "notes": ["Charges from +1 to −1 were calculated, in a supercell of 54 atoms whose images lie 11.0 Å apart. There, at one mean-value k-point, away from Γ, VASP relaxed ten defect structures with PBEsol, and then, with r²SCAN+rVV10, the best at each charge that the defect held. A relaxation stops, often at its first step in the second functional, once it is predicted to gain under 4 meV more in the first or 8 meV in the second, and that gain is counted. One that runs out of steps may have up to 50 meV left. The size correction (after Kumagai and Oba) uses a static permittivity of 8.7 to 10.7 by axis.", "Only the nearest neighbours are listed, so longer bonds may be left out.", "A shallow level's depth isn't the hybrid's own, since the model takes its mass and permittivity from the study in r²SCAN."], "caution": "Some of these results are doubtful; see the notes after them.", "values": {"host_band_gap_eV": 1.63, "stable_charges": [1, 0], "further_charges_may_be_stable": true, "transition_levels": [{"charges": "+1/0", "above_valence_band_eV": 1.52, "below_conduction_band_eV": 0.11, "kind": "shallow donor"}]}, "structure": {"origin_choice": 2, "cell": {"a": 6.36, "b": 11.051, "c": 26.861}, "sites": [["Rb", "16g", 0.125, 0.125, 0.5502], ["Pd", "8a", 0.125, 0.125, 0.125], ["Pd", "16g", 0.125, 0.125, 0.3746], ["Se", "32h", 0.1217, 0.2914, 0.0637]], "relaxed_in": "r²SCAN+rVV10", "starting_structure": "a calculated one from the Materials Project"}, "ground_state": {"method": "r²SCAN+rVV10", "program": "our DFT code", "energy_above_hull_meV_per_atom": 0, "magnetic_order": "none"}, "notes_on_the_results": {"notes": ["VASP then ran HSE06 on two of the defect's structures and on the perfect cell, with the atoms held. Those are the states that were stable in r²SCAN or might become so, and the hybrid hasn't tested any other charge. The valence-band top is the perfect cell's highest level, moved by r²SCAN's step from its k-point to the true top, and the gap of 1.6 eV is HSE06's by our DFT code.", "As the Fermi level rises through the gap, the defect's charge goes from +1 to 0. (+1/0) is shallow: no deeper state of its electron was found, and a hydrogen-like model with a calculated band mass of 0.79 free-electron masses binds it by roughly 0.11 eV. No negative state was found to be stable in the gap (but no starting structure put a second electron into the first one's distortion).", "Counting from the valence-band top, the study from r²SCAN+rVV10's energies, in the same gap, has (+1/0) at 1.41 eV. That study's energy at a charge of 0 isn't plain r²SCAN's, whose self-interaction tends to spread a carrier. The trapped electron's energy is taken from its orbital, as calculated in the same structure without that carrier. Not all of that study's levels are settled.", "At a charge of +1, it has 8 Se at 3.48 to 3.69 Å, 6 Pd at 3.70 Å and 3 Rb at 4.15 to 4.27 Å, where Rb had 8 Se at 3.56 to 3.71 Å, 6 Pd at 3.77 Å and 3 Rb at 4.02 to 4.17 Å.", "This method can miss carriers that trap themselves on low-spin Co in its oxides, so it may miss one on Pd here, and a shallow level may in truth be deep. At a charge of −1 the extra electrons spread widely from each of the search's usual starting structures that settled in PBEsol, whose conduction band lies too low. So four distorted starting structures were relaxed again at a k-point where that band lies 0.23 eV higher. None gave a settled structure with those electrons localised in the gap. A DX centre isn't ruled out.", "The remaining notes are on the crystal's structure and ground state.", "At its size, the gap in r²SCAN+rVV10 is typically 20 to 40% too narrow, by our tests, and can be under half the real one."], "on_the_method": {"known_error": "Twenty donors' levels were 0.13 eV from measured ones on average, but the eight deeper than 0.1 eV were 0.3 off and the worst 1.2."}}, "run_times": {"this_property": ["Our DFT code, r²SCAN single point, 2 runs (18 atoms): 17 s (20 k-points) and 32 s (96 k-points) on 4 vCPUs (AMD EPYC).", "Our DFT code, r²SCAN single point with band energies, 3 runs (18 atoms, 20 k-points): from 12 s (bands at 34 k-points) to 15 s (bands at 43 k-points) on 16 vCPUs (AMD EPYC), summing to 40 s.", "Our DFT code, HSE06 single point with band energies (18 atoms, 50 k-points, bands at 4 k-points): 5.9 min on 32 vCPUs (AMD EPYC).", "Our DFT code, r²SCAN single point with band energies (18 atoms, 75 k-points, bands at 4 k-points): 14 s on 4 vCPUs (AMD EPYC).", "Our DFT code, r²SCAN DFPT Γ-point phonons, permittivity and Born charges with their ground state (18 atoms, 75 k-points, further k-points of its own for the field's response): 2.0 min on 16 vCPUs (AMD EPYC).", "pydefect, finite-size charge corrections, 13 runs: 1 to 3 s each on 4 vCPUs, summing to 26 s.", "Its runs, timed or not, include those on the perfect crystal, and the semilocal search for the defect's structures."]}}